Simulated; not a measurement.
{"material": "amorphous Lu₂Zr₂O₇ on SiGe", "family": "amorphous insulators on silicon, germanium and other cubic channels", "design": {"channel": "SiGe", "host": "Lu", "guest": "Zr", "share": 0.5, "nitrogen": 0}, "what": "one periodic stack of partly crystallised Lu₂Zr₂O₇ and SiGe(001), with two interfaces", "formula": "Lu20Zr20Ge44O86Si44", "method": "A stack is periodic, with two abrupt interfaces on SiGe(001), and has no native oxide, interlayer, hydrogen or fixed charge. The insulator has just enough extra anions to take the electrons of the faces' cut bonds. The channel is an unstrained, ordered cell of eight atoms, and not a random alloy. The insulator was melted and quenched between the faces by the learned potential PET-MAD, with every mass set to 25 u, under restraints that keep the channel whole, its back bonds free of anions, the anions apart and the film unpolarised. Then r²SCAN relaxed it for up to about eight steps at one k-point, with the channel's inner planes held, and lined up the two sides by the potentials at their atoms. The insulator's edges are medians over 6 cells of the glass alone, which PET-MAD quenched and r²SCAN relaxed. They are from PBE0 with 1/ε∞ of exact exchange, in one snapshot of PET-MAD's zero-point and 300 K vibrations. The channel's edges are HSE06's at r²SCAN's lattice, with the valence edge raised as spin–orbit coupling raises r²SCAN's. The code is our DFT code, but for the channel's lattice and spin–orbit shift and the glass's ε∞, which are VASP's.", "check_against_measurements": {"summary": "This method failed its check, against internal photoemission from one group on 12 channels and photoemission from seven groups on silicon. Between channels, a change in the insulator's conduction edge over the channel's valence edge was 0.68 eV off (root mean square), where 0.5 was allowed and predicting no change gives 0.70. A change of insulator was 0.69 eV off for electrons, against 0.64, and 0.87 for holes, against 0.92. Without silica, both were about twice as far off as predicting no change. Against internal photoemission, the conduction edges of insulators other than silica lay 0.5 eV too low on silicon, on average, and 0.5 eV too high on germanium. Barriers for holes were 0.7 eV too high on average, and Al₂O₃'s and HfO₂'s on silicon 0.9 to 2.3 eV too high. Nine of the alloy channels weren't compared, SiGe among them. The channel's gap, which the barrier for electrons subtracts, is unchecked, as are the density, the permittivity and the bonds.", "properties": {}}, "caveats": ["The potential feels no long-range field, and it sets where the ions near the interface end up, and so the interface's dipole. Melting eight pairs again in r²SCAN moved their mean barriers by up to 0.7 eV, and the standard errors leave that out.", "A stack has a gap if r²SCAN gives it over 0.3 eV at its one k-point. The others are averaged in, and the mean is unsound if they are the majority.", "By our own rule, a cell is partly crystallised if its cations' strongest Bragg peak is over half a perfect crystal's. Glassy ones have 0.15 to 0.4 of it, and some lie between.", "The hybrid's gaps of these glasses can miss those of real films by about 2 eV either way. Silica's is 9.9 eV against a measured 8.9 (Afanas'ev and Stesmans, 2000)."], "this_stack": {"electron_barrier_ev": 2.168, "hole_barrier_ev": 2.8, "r2scan_gap_at_one_k_point_ev": 1.124}, "mean_of_all_stacks": {"electron_barrier_ev": 2.185, "hole_barrier_ev": 2.782, "percent_with_a_gap": 100.0}, "partly_crystallised": true, "strongest_bragg_peak_of_the_cations": 0.708, "mean_atom_of_the_channel_faces": {"bonds_to_insulator_anions": 2.062, "bonds_to_insulator_cations": 0.0, "bonds_along_the_face": 0.0, "share_with_under_four_bonds": 0.0}, "largest_force_left_ev_angstrom": 0.112, "quench_ps": 14.1, "structure_from_learned_potential": {"lattice_angstrom": [[11.106, 0.0, 0.0], [0.0, 11.106, 0.0], [0.0, 0.0, 29.626]], "sites_fractional": [["Si", 0.0389, 0.0071, 0.4706], ["Ge", 0.23, 0.2358, 0.4651], ["Si", 0.9866, 0.4941, 0.4737], ["Ge", 0.2839, 0.7805, 0.4682], ["Si", 0.4932, 0.9931, 0.4676], ["Ge", 0.7747, 0.2831, 0.4768], ["Si", 0.5384, 0.5241, 0.4742], ["Ge", 0.746, 0.7405, 0.4649], ["Si", 0.111, 0.3783, 0.4232], ["Ge", 0.3808, 0.126, 0.4207], ["Si", 0.1354, 0.8791, 0.4194], ["Ge", 0.3901, 0.6207, 0.4259], ["Si", 0.6295, 0.3809, 0.4249], ["Ge", 0.8865, 0.1253, 0.4295], ["Si", 0.6237, 0.8799, 0.4214], ["Ge", 0.8859, 0.6218, 0.4208], ["Si", 0.0002, 0.2487, 0.3762], ["Ge", 0.2527, 0.0057, 0.3727], ["Si", 0.0076, 0.7515, 0.3755], ["Ge", 0.2472, 0.5026, 0.3785], ["Si", 0.5078, 0.2542, 0.3768], ["Ge", 0.7522, 0.0072, 0.3777], ["Si", 0.5044, 0.7502, 0.3756], ["Ge", 0.7493, 0.5026, 0.3749], ["Si", 0.1223, 0.125, 0.328], ["Ge", 0.3778, 0.375, 0.328], ["Si", 0.1223, 0.625, 0.328], ["Ge", 0.3778, 0.875, 0.328], ["Si", 0.6223, 0.125, 0.328], ["Ge", 0.8778, 0.375, 0.328], ["Si", 0.6223, 0.625, 0.328], ["Ge", 0.8778, 0.875, 0.328], ["Si", 0.0027, 0.0, 0.2812], ["Ge", 0.2472, 0.25, 0.2812], ["Si", 0.0027, 0.5, 0.2812], ["Ge", 0.2472, 0.75, 0.2812], ["Si", 0.5027, 0.0, 0.2812], ["Ge", 0.7472, 0.25, 0.2812], ["Si", 0.5027, 0.5, 0.2812], ["Ge", 0.7472, 0.75, 0.2812], ["Si", 0.1223, 0.375, 0.2343], ["Ge", 0.3778, 0.125, 0.2343], ["Si", 0.1223, 0.875, 0.2343], ["Ge", 0.3778, 0.625, 0.2343], ["Si", 0.6223, 0.375, 0.2343], ["Ge", 0.8778, 0.125, 0.2343], ["Si", 0.6223, 0.875, 0.2343], ["Ge", 0.8778, 0.625, 0.2343], ["Si", 0.0027, 0.25, 0.1874], ["Ge", 0.2472, 0.0, 0.1874], ["Si", 0.0027, 0.75, 0.1874], ["Ge", 0.2472, 0.5, 0.1874], ["Si", 0.5027, 0.25, 0.1874], ["Ge", 0.7472, 0.0, 0.1874], ["Si", 0.5027, 0.75, 0.1874], ["Ge", 0.7472, 0.5, 0.1874], ["Si", 0.1223, 0.125, 0.1406], ["Ge", 0.3778, 0.375, 0.1406], ["Si", 0.1223, 0.625, 0.1406], ["Ge", 0.3778, 0.875, 0.1406], ["Si", 0.6223, 0.125, 0.1406], ["Ge", 0.8778, 0.375, 0.1406], ["Si", 0.6223, 0.625, 0.1406], ["Ge", 0.8778, 0.875, 0.1406], ["Si", 0.0042, 0.0005, 0.0922], ["Ge", 0.2466, 0.2479, 0.0903], ["Si", 0.0014, 0.5002, 0.0942], ["Ge", 0.2511, 0.7459, 0.0929], ["Si", 0.4998, 0.0015, 0.0931], ["Ge", 0.7462, 0.251, 0.0934], ["Si", 0.4998, 0.5019, 0.0924], ["Ge", 0.7425, 0.7494, 0.0899], ["Si", 0.1168, 0.3786, 0.0457], ["Ge", 0.3811, 0.1214, 0.0419], ["Si", 0.1202, 0.8687, 0.0455], ["Ge", 0.401, 0.6469, 0.0444], ["Si", 0.616, 0.3699, 0.0451], ["Ge", 0.8865, 0.1362, 0.0472], ["Si", 0.6079, 0.8756, 0.0435], ["Ge", 0.8805, 0.622, 0.0446], ["Si", 0.9851, 0.2719, 0.9952], ["Ge", 0.2606, 0.9746, 0.9963], ["Si", 0.0245, 0.7236, 0.9983], ["Ge", 0.2472, 0.5212, 0.0074], ["Si", 0.5249, 0.2274, 0.9944], ["Ge", 0.7408, 0.0171, 0.0071], ["Si", 0.5022, 0.8342, 0.9743], ["Ge", 0.7635, 0.4756, 0.999], ["O", 0.4279, 0.9609, 0.6856], ["Zr", 0.0812, 0.8933, 0.8206], ["Zr", 0.5249, 0.5245, 0.5913], ["O", 0.7071, 0.0328, 0.7888], ["Lu", 0.8314, 0.6134, 0.8189], ["O", 0.4135, 0.7766, 0.6178], ["O", 0.9504, 0.8407, 0.6015], ["O", 0.4709, 0.453, 0.7602], ["O", 0.9092, 0.3827, 0.6564], ["O", 0.2368, 0.7669, 0.5248], ["O", 0.2452, 0.2509, 0.8769], ["O", 0.9836, 0.7657, 0.859], ["O", 0.7054, 0.8994, 0.6111], ["Lu", 0.1093, 0.6567, 0.7488], ["Lu", 0.8426, 0.1259, 0.829], ["O", 0.6276, 0.6727, 0.5987], ["Zr", 0.5553, 0.1785, 0.5641], ["O", 0.9944, 0.8098, 0.7691], ["Zr", 0.3603, 0.3781, 0.9019], ["Zr", 0.3303, 0.1066, 0.6537], ["O", 0.7546, 0.7829, 0.786], ["Zr", 0.109, 0.1324, 0.8945], ["O", 0.6363, 0.6306, 0.4813], ["O", 0.4466, 0.533, 0.8762], ["O", 0.5554, 0.0689, 0.5071], ["O", 0.4899, 0.5032, 0.6638], ["O", 0.7054, 0.7, 0.6942], ["Lu", 0.3495, 0.9126, 0.8943], ["O", 0.1272, 0.1176, 0.4922], ["O", 0.6922, 0.4248, 0.7045], ["Lu", 0.5717, 0.821, 0.658], ["Lu", 0.365, 0.1571, 0.8198], ["Lu", 0.8465, 0.4037, 0.5815], ["O", 0.3057, 0.4424, 0.9609], ["O", 0.8935, 0.5926, 0.5902], ["O", 0.2016, 0.1873, 0.6045], ["O", 0.4603, 0.3113, 0.5946], ["O", 0.971, 0.7052, 0.6907], ["O", 0.5011, 0.4799, 0.5233], ["Lu", 0.2946, 0.4024, 0.7348], ["Zr", 0.5986, 0.6271, 0.8951], ["Lu", 0.7949, 0.0426, 0.6473], ["O", 0.6762, 0.546, 0.7808], ["O", 0.8052, 0.7763, 0.5185], ["O", 0.4718, 0.0323, 0.8579], ["Zr", 0.1355, 0.1298, 0.743], ["Zr", 0.6335, 0.886, 0.8194], ["Lu", 0.0627, 0.735, 0.5527], ["O", 0.2378, 0.7845, 0.7929], ["O", 0.0498, 0.2014, 0.9548], ["O", 0.7384, 0.7347, 0.8761], ["O", 0.5238, 0.9414, 0.9374], ["O", 0.7441, 0.2281, 0.8826], ["O", 0.8034, 0.95, 0.9586], ["O", 0.9888, 0.2575, 0.8611], ["O", 0.2358, 0.7484, 0.8822], ["Zr", 0.5935, 0.369, 0.8028], ["Zr", 0.0627, 0.2616, 0.6488], ["O", 0.204, 0.2773, 0.7816], ["O", 0.5043, 0.9102, 0.7721], ["Zr", 0.823, 0.3857, 0.8977], ["O", 0.397, 0.8957, 0.4904], ["O", 0.4888, 0.7524, 0.8529], ["O", 0.1815, 0.5257, 0.6949], ["O", 0.975, 0.9999, 0.8754], ["Zr", 0.3487, 0.8693, 0.7386], ["O", 0.774, 0.2937, 0.7881], ["Lu", 0.5996, 0.1046, 0.9049], ["Zr", 0.7864, 0.7544, 0.5843], ["Zr", 0.5872, 0.5747, 0.7217], ["Lu", 0.2724, 0.3645, 0.577], ["O", 0.089, 0.4, 0.6041], ["O", 0.7193, 0.2616, 0.5318], ["O", 0.352, 0.8439, 0.9756], ["O", 0.4594, 0.1956, 0.6853], ["O", 0.0526, 0.5804, 0.5086], ["O", 0.8793, 0.363, 0.9719], ["Zr", 0.3229, 0.6404, 0.8387], ["Zr", 0.0788, 0.8585, 0.6569], ["O", 0.2119, 0.5068, 0.874], ["O", 0.1675, 0.0278, 0.6831], ["O", 0.9551, 0.1423, 0.6134], ["O", 0.4211, 0.0589, 0.5921], ["O", 0.5447, 0.7078, 0.9516], ["O", 0.3409, 0.5344, 0.5948], ["Lu", 0.3133, 0.6439, 0.6547], ["O", 0.0212, 0.0516, 0.789], ["O", 0.7032, 0.4783, 0.8597], ["O", 0.7279, 0.1865, 0.6978], ["O", 0.6402, 0.1354, 0.981], ["O", 0.2884, 0.0386, 0.7635], ["O", 0.1262, 0.6221, 0.9791], ["O", 0.9511, 0.5062, 0.876], ["O", 0.2124, 0.0116, 0.8528], ["Lu", 0.0934, 0.4092, 0.8267], ["O", 0.6965, 0.9373, 0.6995], ["O", 0.8884, 0.4009, 0.4995], ["O", 0.2126, 0.7835, 0.6991], ["O", 0.4503, 0.7131, 0.7125], ["O", 0.7303, 0.9779, 0.8713], ["O", 0.5181, 0.2145, 0.7773], ["O", 0.7177, 0.5054, 0.9422], ["Lu", 0.591, 0.3133, 0.658], ["O", 0.2395, 0.5381, 0.7879], ["Zr", 0.8591, 0.8688, 0.9024], ["Lu", 0.0821, 0.6403, 0.9038], ["Lu", 0.5787, 0.0715, 0.7331], ["O", 0.9911, 0.2271, 0.7153], ["O", 0.9826, 0.5276, 0.7831], ["Lu", 0.0803, 0.063, 0.5682], ["O", 0.0151, 0.9324, 0.5165], ["O", 0.2894, 0.3015, 0.5125], ["O", 0.1815, 0.929, 0.5989], ["O", 0.222, 0.2546, 0.6894], ["O", 0.137, 0.6912, 0.6183], ["O", 0.97, 0.7624, 0.949], ["O", 0.674, 0.4216, 0.6032], ["Lu", 0.0196, 0.5566, 0.6469], ["Lu", 0.3504, 0.8856, 0.5689], ["O", 0.4791, 0.3072, 0.8538], ["Zr", 0.8349, 0.8164, 0.7228], ["Zr", 0.8271, 0.3163, 0.7226], ["O", 0.4788, 0.2587, 0.9434], ["O", 0.6609, 0.1602, 0.6142], ["O", 0.9326, 0.9415, 0.686], ["O", 0.2244, 0.0202, 0.9399]]}, "structure_after_r2scan": {"lattice_angstrom": [[11.106, 0.0, 0.0], [0.0, 11.106, 0.0], [0.0, 0.0, 29.626]], "sites_fractional": [["Si", 0.0372, 0.0062, 0.47], ["Ge", 0.2296, 0.2328, 0.4649], ["Si", 0.9857, 0.4908, 0.4728], ["Ge", 0.2806, 0.7803, 0.4679], ["Si", 0.4911, 0.9901, 0.4669], ["Ge", 0.7734, 0.282, 0.4763], ["Si", 0.5365, 0.5232, 0.4734], ["Ge", 0.7444, 0.7374, 0.4651], ["Si", 0.1124, 0.3748, 0.4234], ["Ge", 0.3797, 0.1249, 0.4207], ["Si", 0.1335, 0.8776, 0.4193], ["Ge", 0.3867, 0.6213, 0.4268], ["Si", 0.6287, 0.3789, 0.4251], ["Ge", 0.8839, 0.1242, 0.4301], ["Si", 0.6241, 0.8772, 0.4219], ["Ge", 0.8845, 0.6215, 0.4208], ["Si", 0.9989, 0.2473, 0.3761], ["Ge", 0.2517, 0.0041, 0.3724], ["Si", 0.0061, 0.7504, 0.375], ["Ge", 0.247, 0.5012, 0.3781], ["Si", 0.5068, 0.2534, 0.3763], ["Ge", 0.7512, 0.0055, 0.3774], ["Si", 0.5028, 0.7487, 0.3758], ["Ge", 0.7482, 0.501, 0.3746], ["Si", 0.1223, 0.125, 0.328], ["Ge", 0.3778, 0.375, 0.328], ["Si", 0.1223, 0.625, 0.328], ["Ge", 0.3778, 0.875, 0.328], ["Si", 0.6223, 0.125, 0.328], ["Ge", 0.8778, 0.375, 0.328], ["Si", 0.6223, 0.625, 0.328], ["Ge", 0.8778, 0.875, 0.328], ["Si", 0.0027, 0.0, 0.2812], ["Ge", 0.2472, 0.25, 0.2812], ["Si", 0.0027, 0.5, 0.2812], ["Ge", 0.2472, 0.75, 0.2812], ["Si", 0.5027, 0.0, 0.2812], ["Ge", 0.7472, 0.25, 0.2812], ["Si", 0.5027, 0.5, 0.2812], ["Ge", 0.7472, 0.75, 0.2812], ["Si", 0.1223, 0.375, 0.2343], ["Ge", 0.3778, 0.125, 0.2343], ["Si", 0.1223, 0.875, 0.2343], ["Ge", 0.3778, 0.625, 0.2343], ["Si", 0.6223, 0.375, 0.2343], ["Ge", 0.8778, 0.125, 0.2343], ["Si", 0.6223, 0.875, 0.2343], ["Ge", 0.8778, 0.625, 0.2343], ["Si", 0.0027, 0.25, 0.1874], ["Ge", 0.2472, 0.0, 0.1874], ["Si", 0.0027, 0.75, 0.1874], ["Ge", 0.2472, 0.5, 0.1874], ["Si", 0.5027, 0.25, 0.1874], ["Ge", 0.7472, 0.0, 0.1874], ["Si", 0.5027, 0.75, 0.1874], ["Ge", 0.7472, 0.5, 0.1874], ["Si", 0.1223, 0.125, 0.1406], ["Ge", 0.3778, 0.375, 0.1406], ["Si", 0.1223, 0.625, 0.1406], ["Ge", 0.3778, 0.875, 0.1406], ["Si", 0.6223, 0.125, 0.1406], ["Ge", 0.8778, 0.375, 0.1406], ["Si", 0.6223, 0.625, 0.1406], ["Ge", 0.8778, 0.875, 0.1406], ["Si", 0.0039, 0.0006, 0.0927], ["Ge", 0.2462, 0.2488, 0.0909], ["Si", 0.0004, 0.5007, 0.0943], ["Ge", 0.2514, 0.7458, 0.0932], ["Si", 0.4983, 0.0027, 0.0933], ["Ge", 0.7473, 0.2502, 0.0939], ["Si", 0.4973, 0.5032, 0.0929], ["Ge", 0.7423, 0.7502, 0.0907], ["Si", 0.1177, 0.3799, 0.0458], ["Ge", 0.3795, 0.1234, 0.0418], ["Si", 0.1213, 0.8701, 0.0459], ["Ge", 0.4026, 0.6497, 0.0437], ["Si", 0.6159, 0.3709, 0.0466], ["Ge", 0.888, 0.1362, 0.0469], ["Si", 0.6082, 0.8762, 0.0446], ["Ge", 0.8796, 0.6245, 0.0449], ["Si", 0.9859, 0.2736, 0.996], ["Ge", 0.2621, 0.9741, 0.9969], ["Si", 0.0258, 0.7245, 0.9993], ["Ge", 0.249, 0.5216, 0.0084], ["Si", 0.5278, 0.2277, 0.9963], ["Ge", 0.741, 0.0167, 0.0083], ["Si", 0.5044, 0.8389, 0.9757], ["Ge", 0.7629, 0.476, 0.0015], ["O", 0.4284, 0.9576, 0.6859], ["Zr", 0.0825, 0.8908, 0.8213], ["Zr", 0.5226, 0.519, 0.5909], ["O", 0.7102, 0.0328, 0.7884], ["Lu", 0.8316, 0.6153, 0.8196], ["O", 0.412, 0.774, 0.6175], ["O", 0.948, 0.8369, 0.6018], ["O", 0.4719, 0.4533, 0.7623], ["O", 0.9076, 0.3785, 0.657], ["O", 0.2339, 0.7641, 0.5246], ["O", 0.252, 0.251, 0.8779], ["O", 0.9827, 0.7639, 0.86], ["O", 0.7028, 0.8943, 0.6108], ["Lu", 0.1103, 0.6549, 0.7493], ["Lu", 0.8469, 0.1272, 0.8297], ["O", 0.6256, 0.6668, 0.5989], ["Zr", 0.5526, 0.1745, 0.5637], ["O", 0.9943, 0.8067, 0.7706], ["Zr", 0.3658, 0.3772, 0.9032], ["Zr", 0.3292, 0.103, 0.654], ["O", 0.7544, 0.7821, 0.7865], ["Zr", 0.1124, 0.133, 0.8942], ["O", 0.6367, 0.6269, 0.4823], ["O", 0.4462, 0.5334, 0.8775], ["O", 0.5522, 0.0637, 0.5074], ["O", 0.4872, 0.4984, 0.6649], ["O", 0.7049, 0.6962, 0.6947], ["Lu", 0.3521, 0.9123, 0.8943], ["O", 0.1267, 0.1151, 0.4918], ["O", 0.6892, 0.418, 0.7057], ["Lu", 0.5711, 0.8166, 0.6582], ["Lu", 0.367, 0.1571, 0.8204], ["Lu", 0.8442, 0.3981, 0.5818], ["O", 0.3062, 0.4435, 0.9613], ["O", 0.8915, 0.5874, 0.5906], ["O", 0.2, 0.1831, 0.6046], ["O", 0.4587, 0.3088, 0.5946], ["O", 0.9708, 0.7007, 0.6919], ["O", 0.4987, 0.479, 0.5228], ["Lu", 0.2969, 0.4009, 0.7348], ["Zr", 0.596, 0.6338, 0.8954], ["Lu", 0.7938, 0.0366, 0.6465], ["O", 0.6803, 0.5424, 0.7806], ["O", 0.8074, 0.7701, 0.5188], ["O", 0.4766, 0.0321, 0.8581], ["Zr", 0.138, 0.1279, 0.7436], ["Zr", 0.6363, 0.8902, 0.8199], ["Lu", 0.0588, 0.732, 0.5522], ["O", 0.2386, 0.7825, 0.793], ["O", 0.0484, 0.2068, 0.9541], ["O", 0.7376, 0.7404, 0.8766], ["O", 0.5233, 0.948, 0.9393], ["O", 0.7503, 0.2331, 0.8842], ["O", 0.8012, 0.9501, 0.9593], ["O", 0.002, 0.2485, 0.8574], ["O", 0.2349, 0.75, 0.882], ["Zr", 0.5969, 0.3669, 0.8029], ["Zr", 0.0613, 0.2569, 0.6494], ["O", 0.208, 0.2758, 0.7818], ["O", 0.5055, 0.9081, 0.7729], ["Zr", 0.8171, 0.3945, 0.9008], ["O", 0.3935, 0.8941, 0.4899], ["O", 0.4877, 0.7534, 0.8548], ["O", 0.1805, 0.5235, 0.6955], ["O", 0.9792, 0.9982, 0.8764], ["Zr", 0.3506, 0.8655, 0.7391], ["O", 0.7767, 0.2914, 0.7885], ["Lu", 0.6021, 0.1092, 0.9053], ["Zr", 0.7843, 0.7487, 0.5845], ["Zr", 0.5874, 0.57, 0.722], ["Lu", 0.2703, 0.3598, 0.5772], ["O", 0.0886, 0.3962, 0.6052], ["O", 0.7184, 0.2589, 0.5314], ["O", 0.3537, 0.8447, 0.9769], ["O", 0.458, 0.1926, 0.6856], ["O", 0.0508, 0.5751, 0.5087], ["O", 0.877, 0.3651, 0.9747], ["Zr", 0.3219, 0.6383, 0.8393], ["Zr", 0.0779, 0.8547, 0.6569], ["O", 0.2118, 0.5087, 0.8743], ["O", 0.1654, 0.0271, 0.6831], ["O", 0.953, 0.1401, 0.613], ["O", 0.419, 0.0562, 0.5924], ["O", 0.549, 0.7139, 0.9525], ["O", 0.3394, 0.5299, 0.5955], ["Lu", 0.3126, 0.641, 0.6548], ["O", 0.025, 0.0477, 0.7892], ["O", 0.7023, 0.4862, 0.8614], ["O", 0.7273, 0.1811, 0.6968], ["O", 0.6421, 0.137, 0.9825], ["O", 0.2917, 0.0379, 0.7632], ["O", 0.1271, 0.6237, 0.9803], ["O", 0.9524, 0.5023, 0.879], ["O", 0.2172, 0.0125, 0.8531], ["Lu", 0.0961, 0.4082, 0.8271], ["O", 0.6956, 0.9335, 0.6995], ["O", 0.8874, 0.3975, 0.4986], ["O", 0.212, 0.7823, 0.6994], ["O", 0.4499, 0.7105, 0.7127], ["O", 0.7347, 0.9842, 0.8716], ["O", 0.5202, 0.2138, 0.7775], ["O", 0.7142, 0.5078, 0.9451], ["Lu", 0.59, 0.3086, 0.6579], ["O", 0.2411, 0.5359, 0.7881], ["Zr", 0.8602, 0.8708, 0.9032], ["Lu", 0.0824, 0.6407, 0.9044], ["Lu", 0.5777, 0.0684, 0.7327], ["O", 0.9917, 0.2238, 0.7158], ["O", 0.9849, 0.5291, 0.7857], ["Lu", 0.0789, 0.06, 0.5681], ["O", 0.0131, 0.9308, 0.516], ["O", 0.2896, 0.2958, 0.5129], ["O", 0.1797, 0.926, 0.5991], ["O", 0.2221, 0.2524, 0.6893], ["O", 0.1348, 0.6879, 0.6185], ["O", 0.9707, 0.7641, 0.9503], ["O", 0.6726, 0.4175, 0.6036], ["Lu", 0.0187, 0.5526, 0.6473], ["Lu", 0.3486, 0.8831, 0.5687], ["O", 0.4867, 0.3047, 0.8556], ["Zr", 0.8342, 0.8126, 0.7232], ["Zr", 0.8262, 0.3099, 0.7223], ["O", 0.482, 0.2613, 0.9453], ["O", 0.6593, 0.1552, 0.6134], ["O", 0.9322, 0.9368, 0.6864], ["O", 0.2272, 0.0208, 0.9408]]}, "definitions": "The barrier for holes is the channel's valence edge less the insulator's, and that for electrons is the insulator's conduction edge less the channel's. By our own rule, the glass's valence edge passes over one filled level for every 20 anions, which in oxides usually puts it 0.2 to 0.7 eV under the highest, and with nitrogen can put it further. Its conduction edge passes over up to as many empty levels that are spread over fewer than ten atoms.", "run_times": ["r²SCAN and HSE06 on the channel's crystal in our DFT code (8 atoms): 40 s on 16 vCPUs (AMD EPYC).", "melt, quench and vibrations of the glass with PET-MAD, 6 runs (99 atoms): 1,345 to 3,132 s each on 4 vCPUs (AMD EPYC, Intel Xeon).", "r²SCAN relaxation of the glass in our DFT code, 6 runs (99 atoms): 239 to 642 s each on 16 vCPUs (AMD EPYC, Intel Xeon).", "levels of the glass in our DFT code, once with HSE06 and twice with dielectric-dependent PBE0, 6 runs (99 atoms): 578 to 1,385 s each on 16 vCPUs (AMD EPYC, Intel Xeon).", "melt and quench of the insulator on the channel with PET-MAD, 10 runs (214 atoms): 534 to 3,500 s each on 16 vCPUs (AMD EPYC, Intel Xeon).", "r²SCAN relaxation of the stack in our DFT code, 10 runs (214 atoms): 183 to 597 s each on 16 vCPUs (AMD EPYC, Intel Xeon)."]}